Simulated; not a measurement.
{"formula": "In3GaO6", "space_group": "Ia-3", "property": "core-level binding energy in X-ray photoemission", "of": {"line": "Ga 2p3/2"}, "method": {"name": "HSE06 without the valence electrons' spin–orbit coupling, with a core electron taken out of one atom in a supercell of 40 atoms, and the valence electrons relaxed (ΔSCF)", "program": "dft", "known_error": "In our tests without moments, this calculation in HSE06 put 15 measured lines of elements past Ti too low by 0.4 to 2.8 eV, so only differences between one element's crystals should be set against measurements."}, "notes": ["The hole leaves the supercell charged. The DFT code adds 0.62 eV for its periodic images, with the electrons' permittivity of 4.3 that it gives in r²SCAN.", "Counted from the valence band's top, an energy tells as much of that top as of the atom's charge, and a spectrum that is counted from the Fermi level would lie higher.", "The energies are the calculation's own, with no measured line to set their scale. In the supercell, the DFT code's search for a lower state of the electrons was off. Satellites, vibrations and surfaces are left out.", "The remaining notes are on the crystal's structure and ground state.", "The gap of an oxide of Zn, Cd, In or tetravalent Sn in r²SCAN is often half the real one."], "caution": "The crystal's structure or ground state is in some doubt; see the notes after the results.", "structure": {"cell": {"a": 9.935}, "sites": [["In", "24d", 0.2864, 0, 0.25], ["Ga", "8a", 0, 0, 0], ["O", "48e", 0.0868, 0.1331, 0.6291]], "relaxed_in": "r²SCAN", "starting_structure": "an ordered model of a disordered alloy, made by putting other elements into a structure from the Materials Project or the Crystallography Open Database and relaxing it with the learned potential PET-OMat"}, "values": {"binding_energy_from_the_valence_band_top_eV": 1111.93, "counted_from": "the valence band's top"}, "ground_state": {"method": "r²SCAN", "program": "dft", "energy_above_hull_meV_per_atom": 39, "magnetic_order": "none"}, "notes_on_the_results": {"notes": ["The same calculation in plain r²SCAN gives 1118.06 eV. Part of that difference is the core's own, and alike in all of the element's crystals.", "The remaining notes are on the crystal's structure and ground state.", "Another structure of this formula, one from Alexandria in space group R-3, lies 19 meV per atom below the crystal."]}, "run_times": {"this_property": ["HSE06 single point (40 atoms, 3×3×3 k-mesh): 47 s on 16 vCPUs (AMD EPYC).", "r²SCAN DFPT permittivity and Born charges with their ground state (40 atoms, 32 k-points, further k-points of its own for the field's response): 67 s on 16 vCPUs (AMD EPYC).", "pydefect, image-charge correction: 3 s on 4 vCPUs (AMD EPYC).", "HSE06 ΔSCF core-level binding energy from a ground state and a spin-polarised core-hole run (40 atoms, 3×3×3 k-mesh): 9.3 min on 16 vCPUs (AMD EPYC).", "r²SCAN single point (40 atoms, 3×3×3 k-mesh): 13 s on 4 vCPUs (AMD EPYC).", "r²SCAN ΔSCF core-level binding energy from a ground state and a spin-polarised core-hole run (40 atoms, 3×3×3 k-mesh): 25 s on 16 vCPUs (AMD EPYC).", "Together these used 3.1 vCPU-hours."]}}